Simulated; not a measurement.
{"formula": "Fe5Si", "space_group": "C2/m", "property": "relaxed structure and formation energy", "method": {"name": "r²SCAN", "program": "dft", "known_error": "On magnetic metals in our tests, it missed measured formation enthalpies by 0.08 eV per atom and volumes by 2% on average. Its competing phases and elements may have used any of our builds. Put on one zero, their energies agreed within 0.13 meV per atom in nine of ten, but about one magnetic run in fifty ended in another state."}, "notes": ["A learned potential took the relaxation's first steps, and DFT finished it. No distortion of lower symmetry was looked for, except any that an order of spins or orbitals brings, so the crystal may be unstable against one.", "The hull is built from a list of measured and predicted phases of these elements, in the same method. Most of those were relaxed by a learned potential and then loosely by DFT, which in a few left the potential's cell as it was.", "In our tests the cohesive energies of 22 transition metals missed by 0.4 eV per atom on average, and a compound carries its elements' errors in proportion.", "The states at the Fermi level are averaged over about 0.1 eV.", "A label such as Fe1 counts that element's sites, in the structure's order.", "The formation energy is relative to ferromagnetic bcc Fe and diamond Si.", "r²SCAN puts the magnetic metals Cr, Fe and Co too low in energy beside many of their compounds, so one that has been made can seem unstable, most of all where that element is among its competing phases. In our tests, the formation energies of CoSb, Co₂P, Zr₂Co, HfCo₂, FeGe, FeSi and Cr₃Si lay about 0.1 to 0.2 eV per atom above measured ones, but those of Pt's alloys with Cr or Fe (CrPt₃, FePt, FePt₃ and Fe₃Pt) lay about as far below.", "r²SCAN can give a metal moments that are too large, or that the real one lacks, and can choose the wrong order."], "caution": "Some of these results are doubtful; see the notes after them.", "structure": {"cell": {"a": 8.643, "b": 2.947, "c": 5.729, "beta": 108.48}, "sites": [["Fe", "2a", 0, 0, 0], ["Fe", "4i", 0.3354, 0, 0.1687], ["Fe", "4i", 0.3284, 0, 0.6662], ["Si", "2c", 0, 0, 0.5]], "relaxed_in": "r²SCAN", "before_relaxation": {"source": "a calculated one from the Alexandria database", "space_group": "C2/m", "cell": {"a": 8.841, "b": 2.877, "c": 5.602, "beta": 108.4}, "sites": [["Fe", "2a", 0, 0, 0], ["Fe", "4i", 0.3316, 0, 0.1665], ["Fe", "4i", 0.3325, 0, 0.6646], ["Si", "2c", 0, 0, 0.5]]}}, "values": {"formation_energy_eV_per_atom": -0.12, "energy_above_hull_meV_per_atom": 36, "cohesive_energy_eV_per_atom": 4.79, "band_gap_eV": 0.0, "states_at_fermi_level_per_eV_per_atom": 0.47, "unenhanced_sommerfeld_coefficient_mJ_per_K2_per_mol_of_atoms": 1.11, "density_g_per_cm3": 7.37, "volume_Å3_per_atom": 11.54, "magnetic_order": "ferromagnetic", "kind_of_order_is_decided_in_this_method": true, "net_moment_μB_per_formula_unit": 12.44, "dimensions_of_bonding": 3, "is_polar": false, "nearest_neighbours_Å": {"Fe–Fe": 2.43, "Fe–Si": 2.47}, "neighbours": {"Fe1": "10 Fe (4 at 2.45, 4 at 2.50 and 2 at 2.75 Å) and 2 Si at 2.86 Å", "Fe2": "12 Fe at 2.43 to 2.95 Å and 2 Si at 2.47 Å", "Fe3": "11 Fe at 2.43 to 2.95 Å and 3 Si (2 at 2.48 and 1 at 2.69 Å)", "Si": "12 Fe at 2.47 to 2.86 Å"}, "shortest_distances_of_other_pairs_Å": {"Si–Si": 2.95}, "lowest_mixture_of_other_formulas": [{"formula": "Fe13Si2", "space_group": "C2/m", "share_of_atoms": 0.714, "formation_energy_eV_per_atom": -0.133, "structure_is_by_analogy": true}, {"formula": "Fe3Si", "space_group": "Pm-3n", "share_of_atoms": 0.286, "formation_energy_eV_per_atom": -0.217, "structure_is_from": "our own calculations"}], "energy_above_that_mixture_meV_per_atom": 36}, "notes_on_the_results": {"notes": ["Another structure of this formula, one from Alexandria in space group P-3m1, lies 35 meV per atom below the crystal. That structure has a formation energy of −0.156 eV per atom and 11.4 Å³ per atom, and is listed with 6 atoms in its primitive cell. On its own mesh of k-points, that structure's gap is zero in r²SCAN.", "The Fe₃Si in the mixture lies 15 meV per atom below a measured form, which is in space group Fm-3m (COD 9015475)."]}, "run_times": {"relaxation_and_ground_state": ["The learned potential PET-OMat, first guess at the structure, which DFT may not use (6 atoms): 8 s on 4 vCPUs (Intel Xeon).", "r²SCAN single point, 3 runs: from 9 s (6 atoms, 144 k-points, spin-polarised) to 13 s (12 atoms, 80 k-points, spin-polarised) on 4 vCPUs (AMD EPYC), summing to 31 s.", "r²SCAN single point, 29 runs (spin-polarised): from 7 s (6 atoms, 768 k-points, light settings) to 29 s (12 atoms, 756 k-points) on 16 vCPUs (AMD EPYC), summing to 5.9 min.", "r²SCAN relaxation, 5 runs (spin-polarised): from 18 s (6 atoms, 675 k-points, 7 steps) to 35 s (12 atoms, 400 k-points, 7 steps) on 16 vCPUs, summing to 2.3 min.", "r²SCAN single point with band energies, 2 runs (6 atoms, 1,512 k-points, spin-polarised): 18 s (bands at 434 k-points) and 21 s (bands at 435 k-points) on 16 vCPUs (AMD EPYC).", "Together these used 2.4 vCPU-hours."]}}